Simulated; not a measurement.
{"formula": "In3GaO6", "space_group": "Ia-3", "property": "point defect", "of": {"defect": "interstitial Ga"}, "method": {"name": "r²SCAN supercell at one k-point, searched from several starting structures in PBEsol, relaxed in VASP, given its energies by single points in our DFT code, corrected for its size, and set against HSE06's band edges", "program": "VASP 6.6.1 for the supercells' structures, with our DFT code for their energies, our DFT code for the band edges and the permittivity, and pydefect 0.10.1 for the correction", "known_error": "This sort of defect wasn't checked systematically, but donors' levels deeper than 0.1 eV were 0.4 eV from measured ones on average, and anion vacancies' 0.6 eV; formation energies were 0.5 eV off for Schottky and Frenkel pairs, nearly all in halides, and a like calculation of neutral oxygen vacancies was 0.8 eV off. All those tests but the oxygen vacancies' had VASP's energies for the supercells, and not our DFT code's. The cells weren't relaxed again in our DFT code, which would usually change the energies only slightly."}, "notes": ["Charges from +3 to +1 were calculated, in a supercell of 80 atoms whose images lie 9.9 Å apart. There, at one mean-value k-point, away from Γ, VASP relaxed six defect structures with PBEsol, and then, with r²SCAN, the best at each charge that the defect held. A relaxation stops, often at its first step in the second functional, once it is predicted to gain under 4 meV more in the first or 8 meV in the second, and that gain is counted. One that runs out of steps may have up to 50 meV left. The size correction (after Kumagai and Oba) uses a static permittivity of 11.2.", "The remaining notes are on the crystal's structure and ground state.", "The gap of an oxide of Zn, Cd, In or tetravalent Sn in r²SCAN is often half the real one."], "caution": "Some of these results are doubtful; see the notes after them.", "structure": {"cell": {"a": 9.935}, "sites": [["In", "24d", 0.2864, 0, 0.25], ["Ga", "8a", 0, 0, 0], ["O", "48e", 0.0868, 0.1331, 0.6291]], "relaxed_in": "r²SCAN", "starting_structure": "an ordered model of a disordered alloy, made by putting other elements into a structure from the Materials Project or the Crystallography Open Database and relaxing it with the learned potential PET-OMat"}, "values": {"host_band_gap_eV": 2.75, "stable_charges": [3, 2, 1, 0], "further_charges_may_be_stable": true, "transition_levels": [{"charges": "+3/+2", "above_valence_band_eV": 2.54, "below_conduction_band_eV": 0.21, "kind": "shallow donor"}, {"charges": "+2/+1", "above_valence_band_eV": 2.65, "below_conduction_band_eV": 0.09, "kind": "shallow donor"}, {"charges": "+1/0", "above_valence_band_eV": 2.72, "below_conduction_band_eV": 0.02, "kind": "shallow donor"}], "formation_energy_with_fermi_level_at_valence_band_top_eV": {"+3": -4.62, "+2": -2.08, "+1": 0.57, "0": 3.3}, "formation_energy_with_fermi_level_in_mid_gap_eV": -0.5, "growth_for_these_energies": {"favours_the_defect": "most", "chemical_potentials_from_elements_at_0_K_eV": {"Ga": -0.63}, "in_equilibrium_with": ["the phases into which the crystal would decompose, in its place", "solid InGaO₃ from the Materials Project", "solid InO from Alexandria"]}, "opposite_growth": {"chemical_potentials_from_elements_at_0_K_eV": {"Ga": -3.58}, "in_equilibrium_with": ["the phases into which the crystal would decompose, in its place", "O₂ gas at 1000 K and 1 bar", "solid In₂O₃ from the Materials Project"], "adds_to_formation_energy_eV": 2.95}}, "ground_state": {"method": "r²SCAN", "program": "our DFT code", "energy_above_hull_meV_per_atom": 39, "magnetic_order": "none"}, "notes_on_the_results": {"notes": ["Aligned by the mean electrostatic potential, HSE06's valence-band top lies 0.74 eV below r²SCAN's, and its conduction-band bottom 0.23 eV above r²SCAN's, whose gap is 1.78 eV with the supercell's settings. Unless it is said below, a deep level stays put while those edges move, so its depth changes by that edge's shift.", "The formation energies and levels are from single points in our DFT code with r²SCAN, at the same k-point, on the structures that VASP relaxed: the perfect cell's and the defect's at charges of +3 and +1. The elements' energies are our DFT code's too, as the chemical potentials are. The structures, the spins, the orbitals that decide which states count and the band masses are VASP's. So are r²SCAN's own gap and band edges above.", "The level (+3/+2) is shallow: no deeper state of its electron was found by a search that began in PBEsol, and a hydrogen-like model with a calculated band mass of 0.22 free-electron masses binds it by roughly 0.21 eV. The level (+2/+1) is shallow: no deeper state of its electron was found by a search that began in PBEsol, and a hydrogen-like model with a calculated band mass of 0.22 free-electron masses binds it by roughly 0.094 eV. The level (+1/0) is shallow: no supercell had that charge, and a hydrogen-like model with a calculated band mass of 0.22 free-electron masses binds it by roughly 0.023 eV.", "At a charge of +3, it has 4 O at 1.80 to 1.88 Å.", "These energies put the crystal 39 meV per atom above its competing phases of other formulas, so it is taken as level with them, which narrows the chemical potentials' range or fixes them. From its element at 0 K, whatever else that would form, it costs 0.63 eV less.", "No run was made at a charge of 0, so a deeper state there isn't ruled out. No run was made at a negative charge, since the search stops where PBEsol shows no level of the defect's own for more electrons, so such a state isn't ruled out.", "O₂ is taken as no richer than at 1000 K and 1 bar, and all else is at 0 K. With the Fermi level less than 1.54 eV above the valence-band top its energy is below zero, so it would form until it had pushed the Fermi level back.", "The size correction reaches 2.0 eV, so the energy at a charge of +3 is less sure. Only its likeliest places were calculated, so a lower one may have been missed. Only the nearest neighbours are listed, so longer bonds may be left out. HSE06 often makes so wide a gap too narrow, by a few tenths of an eV or, in the widest, by over 2 eV, so levels may lie further from one edge or both than is given, and one just inside the true gap may be missed. The edges' error also passes into the formation energies of charged states, and of those with a shallow or localised carrier.", "The remaining notes are on the crystal's structure and ground state.", "Another structure of this formula, one from Alexandria in space group R-3, lies 19 meV per atom below the crystal."]}, "run_times": {"this_property": ["Our DFT code, r²SCAN single point, 4 runs: from 15 s (40 atoms, 3×3×3 k-mesh) to 50 s (81 atoms, 1 k-point, charged cell) on 4 vCPUs (Intel Xeon), summing to 2.1 min.", "Our DFT code, HSE06 single point with band energies (40 atoms, 3×3×3 k-mesh, bands at 2 k-points): 2.5 min on 16 vCPUs (AMD EPYC).", "Our DFT code, r²SCAN single point with band energies (40 atoms, 32 k-points, bands at 4 k-points): 28 s on 4 vCPUs (AMD EPYC).", "Our DFT code, r²SCAN DFPT Γ-point phonons, permittivity and Born charges with their ground state (40 atoms, 32 k-points, 32-point k-mesh for the density and further k-points of its own for the field's response): 2.5 min on 16 vCPUs (AMD EPYC).", "pydefect, finite-size charge corrections, 8 runs: 2 to 3 s each on 4 vCPUs (AMD EPYC), summing to 20 s.", "Its runs, timed or not, include those on the perfect crystal, and any on an element, but not those behind its hull of competing phases."]}}